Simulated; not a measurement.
{"formula": "K2NpSbTe4", "space_group": "P2/m", "property": "relaxed structure and formation energy", "method": {"name": "r²SCAN+rVV10", "program": "dft", "known_error": "On compounds of Pa to Cm in our tests, with or without rVV10, it missed over 50 measured formation enthalpies by 0.07 to 0.08 eV per atom and 147 volumes by 2.2% on average. Its competing phases and elements may have used any of our builds."}, "notes": ["A learned potential took the relaxation's first steps, and DFT finished it. No distortion of lower symmetry was looked for, except any that an order of spins or orbitals brings, so the crystal may be unstable against one.", "The values with spin–orbit coupling rest on a further run, with no atom moved and the spins started along c. All the others leave it out. With Pa to Cm we haven't tested the coupling's effect on the formation energy against measurement, and it can differ much between functionals and between programs.", "In our tests the cohesive energies of Th to Cm missed by up to 1 eV per atom.", "A label such as K1 counts that element's sites, in the structure's order.", "The formation energy is relative to bcc K, α-Np, rhombohedral Sb and trigonal Te.", "Our list of phases has no other structure of this formula, so none was compared.", "A partly filled 5f shell has several states in r²SCAN, and a calculation can end in one that is up to 0.1 eV per atom above the lowest, with another gap and another ranking of the magnetic orders.", "The moments on neptunium are the spins alone, without the orbital moment, which opposes the spin and is usually as large or larger. The real moments on neptunium, and their order, may be quite different, or they may vanish.", "Neptunium has no stable isotope, so this crystal is radioactive.", "Its gap is called direct or indirect in the zone of the magnetic cell, which is twice as large as the crystal's primitive cell and folds its bands.", "Its two gaps alone don't show whether spin–orbit coupling has inverted the bands.", "With moments on an open 5f shell, the gap in r²SCAN+rVV10 was typically one to two thirds of HSE06's in our tests, both without spin–orbit coupling, which may narrow them.", "With spin–orbit coupling a gap in r²SCAN+rVV10 is usually too narrow, unless the bands are inverted, so it needn't be nearer the real one than the gap without.", "r²SCAN+rVV10 can choose the wrong magnetic order, or give one to a crystal that really has none."], "caution": "Some of these results are doubtful; see the notes after them.", "values": {"formation_energy_eV_per_atom": -1.013, "energy_above_hull_meV_per_atom": 10, "cohesive_energy_eV_per_atom": 3.46, "band_gap_eV": 0.87, "gap_is_direct": true, "least_direct_gap_eV": 0.87, "density_g_per_cm3": 5.46, "volume_Å3_per_atom": 36.03, "magnetic_order": "antiferromagnetic", "kind_of_order_is_decided_in_this_method": false, "net_moment_μB_per_formula_unit": 0.0, "formation_energy_with_spin_orbit_eV_per_atom": -0.98, "band_gap_with_spin_orbit_eV": 0.62, "dimensions_of_bonding": 3, "is_polar": false, "nearest_neighbours_Å": {"Sb–Te": 3.11, "Np–Te": 3.16, "K–Te": 3.47}, "neighbours": {"K1": "6 Te (2 at 3.52 and 4 at 3.53 Å) [KTe₆ octahedron, angles 80 to 100°]", "K2": "6 Te (4 at 3.47 and 2 at 3.48 Å) [KTe₆ octahedron, angles 80 to 100°]", "Np": "6 Te at 3.16 Å [NpTe₆ octahedron, angles 86 to 94°]", "Sb": "6 Te at 3.11 Å [SbTe₆ octahedron, angles 87 to 93°]", "Te1": "1 Sb at 3.11 Å, 2 Np at 3.16 Å and 3 K (2 at 3.47 and 1 at 3.52 Å)", "Te2": "2 Sb at 3.11 Å, 1 Np at 3.16 Å and 3 K (1 at 3.48 and 2 at 3.53 Å)"}, "lowest_mixture_of_other_formulas": [{"formula": "KNpTe2", "space_group": "R-3m", "share_of_atoms": 0.5, "formation_energy_eV_per_atom": -1.435, "structure_is_from": "Alexandria"}, {"formula": "KSbTe2", "space_group": "R-3m", "share_of_atoms": 0.5, "formation_energy_eV_per_atom": -0.611, "structure_is_by_analogy": true}], "energy_above_that_mixture_meV_per_atom": 10}, "structure": {"cell": {"a": 7.863, "b": 4.516, "c": 8.521, "beta": 107.72}, "sites": [["K", "1a", 0, 0, 0], ["K", "1e", 0.5, 0.5, 0], ["Np", "1f", 0, 0.5, 0.5], ["Sb", "1g", 0.5, 0, 0.5], ["Te", "2m", 0.2439, 0, 0.7153], ["Te", "2n", 0.2681, 0.5, 0.2889]], "relaxed_in": "r²SCAN+rVV10", "before_relaxation": {"source": "a calculated one from the Alexandria database", "space_group": "P2/m", "cell": {"a": 7.957, "b": 4.56, "c": 8.595, "beta": 107.79}, "sites": [["K", "1a", 0, 0, 0], ["K", "1e", 0.5, 0.5, 0], ["Np", "1f", 0, 0.5, 0.5], ["Sb", "1g", 0.5, 0, 0.5], ["Te", "2m", 0.2377, 0, 0.7076], ["Te", "2n", 0.2669, 0.5, 0.2933]]}}, "notes_on_the_results": {"notes": ["The hull is built from a list of measured and predicted phases of these elements, in the same method. Most of those were relaxed by a learned potential and then loosely by DFT, which in a few left the potential's cell as it was. Where a further search of such a phase's structure and magnetic order ended lower and lowers the hull, that result counts.", "Through its 6 Te, Np shares edges with 2 Np and 4 Sb. Through its 6 Te, Sb shares edges with 4 Np and 2 Sb. That count leaves out K.", "Its orders lie further apart than couplings of spins could put them, mostly by their fillings of the 5f orbitals, so the order is in doubt."]}, "run_times": {"relaxation_and_ground_state": ["The learned potential PET-OMat, first guess at the structure, which DFT may not use (8 atoms): 7 s on 4 vCPUs (Intel Xeon).", "r²SCAN+rVV10 single point, 3 runs (8 atoms, spin-polarised): from 56 s (72 k-points, light settings) to 2.0 min (32 k-points) on 4 vCPUs (Intel Xeon), summing to 3.9 min.", "r²SCAN+rVV10 single point, 10 runs (spin-polarised): from 8 s (8 atoms, 80 k-points, light settings) to 33 s (16 atoms, 36 k-points, light settings) on 16 vCPUs, summing to 3.1 min.", "r²SCAN+rVV10 relaxation, 4 runs (spin-polarised): from 2.0 min (8 atoms, 140 k-points, 4 steps) to 4.2 min (16 atoms, 40 k-points, 6 steps) on 16 vCPUs (Intel Xeon), summing to 11 min.", "r²SCAN+rVV10 single point with band energies, 3 runs (16 atoms, spin-polarised): from 63 s (64 k-points, bands at 100 k-points) to 94 s (64 k-points, bands at 16 k-points) on 16 vCPUs, summing to 3.7 min.", "r²SCAN+rVV10+SOC single point with band energies, 2 runs (16 atoms, 24 k-points): 9.6 min (bands at 11 k-points) and 39 min (with a search for the band edges over many further k-points) on 16 vCPUs (Intel Xeon).", "Together these used 18 vCPU-hours."]}}